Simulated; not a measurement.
{"formula": "NiIr2", "space_group": "P-3m1", "property": "plasma frequency and Fermi velocity", "method": {"name": "r²SCAN", "program": "The DFT code and BoltzTraP2 26.3.1", "known_error": "In our tests on 28 metals, its plasma frequencies missed the measured ones by 13% in the median and were mostly too high, most of all in the magnets Fe and FeSn, at 1.7 and 2.6 times the measured."}, "notes": ["BoltzTraP2 interpolated the bands from 2262 irreducible k-points. The sums over the Fermi surface are at 300 K, without spin–orbit coupling. The plasma frequency is Drude's, unscreened. All electrons are taken to have one mean free path λ, which isn't calculated. Correlations that make electrons heavier are left out.", "These are the figures of the magnetic order that is given, and can change much with that order.", "The remaining notes are on the crystal's structure and ground state.", "r²SCAN can give a metal moments that are too large, or that the real one lacks, and can choose the wrong order."], "caution": "The crystal's structure or ground state is in some doubt; see the notes after the results.", "values": {"plasma_frequency_eV": 6.82, "rms_fermi_velocity_1e5_m_per_s": 4.73, "resistivity_times_mean_free_path_1e-16_ohm_m2": 5.69, "lowest_plasma_frequency_eV": 5.54, "highest_plasma_frequency_eV": 7.37, "resistivity_times_mean_free_path_along_best_axis_1e-16_ohm_m2": 4.88, "resistivity_times_mean_free_path_along_worst_axis_1e-16_ohm_m2": 8.54}, "structure": {"cell": {"a": 2.68, "c": 6.362}, "sites": [["Ni", "1a", 0, 0, 0], ["Ir", "2d", "1/3", "2/3", 0.3243]], "relaxed_in": "r²SCAN", "starting_structure": "a calculated one from the Alexandria database"}, "ground_state": {"method": "r²SCAN", "program": "dft", "energy_above_hull_meV_per_atom": 43, "magnetic_order": "antiferromagnetic", "kind_of_order_is_decided_in_this_method": false}, "notes_on_the_results": {"notes": ["The plasma frequency is 7.37 eV in the ab plane and 5.54 along c, with a root mean square of 6.82. On their own k-mesh, these sums have 1.05 states per eV and atom at the Fermi level.", "The resistivity times λ is 4.88 × 10⁻¹⁶ Ω m² in the ab plane and 8.54 along c, with a harmonic mean of 5.69.", "The remaining notes are on the crystal's structure and ground state.", "Another structure of this formula, one from Alexandria in space group Immm, lies 36 meV per atom below the crystal.", "The magnetic order is undecided, since the lowest states are too close to rank with confidence."]}, "run_times": {"this_property": ["r²SCAN single point with band energies, 11 runs (6 atoms, 3,042 k-points, spin-polarised): from 19 s to 33 s (both of those: bands at 566 k-points) on 16 vCPUs (AMD EPYC), summing to 4.6 min.", "BoltzTraP2, band interpolation and Boltzmann transport, 4 runs (6 atoms): from 21 s (26 bands, 101 irreducible k-points) to 80 s (26 bands, 2,262 irreducible k-points) on 4 vCPUs (AMD EPYC), summing to 2.7 min.", "Together these used 84 vCPU-minutes."]}}